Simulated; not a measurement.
{"formula": "K3Zn2F7", "space_group": "I4/mmm", "property": "point defect", "of": {"defect": "interstitial Zn"}, "method": {"name": "r²SCAN supercell at one k-point, searched from several starting structures in PBEsol, relaxed in VASP, given its energies by single points in our DFT code, corrected for its size, and set against HSE06's band edges", "program": "VASP 6.6.1 for the supercells' structures, with our DFT code for their energies, our DFT code for the band edges and the permittivity, and pydefect 0.10.1 for the correction", "known_error": "This sort of defect wasn't checked systematically, but donors' levels deeper than 0.1 eV were 0.4 eV from measured ones on average, and anion vacancies' 0.6 eV; formation energies were 0.5 eV off for Schottky and Frenkel pairs, nearly all in halides, and a like calculation of neutral oxygen vacancies was 0.8 eV off. All those tests but the oxygen vacancies' had VASP's energies for the supercells, and not our DFT code's. The cells weren't relaxed again in our DFT code, which would usually change the energies only slightly. A capture's relaxation and emission peak are more sensitive to that."}, "notes": ["Charges from +2 to 0 were calculated, in a supercell of 108 atoms whose images lie 12.1 Å apart. There, at one mean-value k-point, away from Γ, VASP relaxed seven defect structures with PBEsol, and then, with r²SCAN, the best at each charge that the defect held. A relaxation stops, often at its first step in the second functional, once it is predicted to gain under 4 meV more in the first or 8 meV in the second, and that gain is counted. One that runs out of steps may have up to 50 meV left. The size correction (after Kumagai and Oba) uses a static permittivity of 5.9 to 8.2 by axis.", "The remaining notes are on the crystal's structure and ground state.", "The gap of a halide in r²SCAN is typically 25 to 35% too narrow, by our tests."], "caution": "Some of these results are doubtful; see the notes after them.", "structure": {"cell": {"a": 4.05, "c": 21.085}, "sites": [["K", "2a", 0, 0, 0], ["K", "4e", 0, 0, 0.1844], ["Zn", "4e", 0, 0, 0.4035], ["F", "2b", 0, 0, 0.5], ["F", "4e", 0, 0, 0.3083], ["F", "8g", 0, 0.5, 0.0949]], "relaxed_in": "r²SCAN", "starting_structure": "a measured one from the Crystallography Open Database"}, "values": {"host_band_gap_eV": 6.63, "stable_charges": [2, 0], "further_charges_may_be_stable": true, "transition_levels": [{"charges": "+2/0", "above_valence_band_eV": 4.36, "below_conduction_band_eV": 2.26}], "formation_energy_with_fermi_level_at_valence_band_top_eV": {"+2": -5.26, "+1": -0.43, "0": 3.46}, "formation_energy_with_fermi_level_in_mid_gap_eV": 1.36, "growth_for_these_energies": {"favours_the_defect": "most", "chemical_potentials_from_elements_at_0_K_eV": {"Zn": 0.0}, "in_equilibrium_with": ["elemental Zn"]}, "opposite_growth": {"chemical_potentials_from_elements_at_0_K_eV": {"Zn": -6.09}, "in_equilibrium_with": ["F₂ gas at 1000 K and 1 bar", "solid K₂ZnF₄ from the Materials Project"], "adds_to_formation_energy_eV": 6.09}, "capture_of_a_carrier": {"charge_before": 0, "captures": "hole", "zero_phonon_line_eV": 3.89, "relaxation_energy_eV": 1.98, "mean_phonon_energy_meV": 30, "huang_rhys_factor": 67.0, "classical_barrier_to_nonradiative_capture_eV": 0.46, "emission_peak_if_radiative_eV": 1.91, "emission_width_at_300_K_eV": 0.79}}, "ground_state": {"method": "r²SCAN", "program": "our DFT code", "energy_above_hull_meV_per_atom": 0, "magnetic_order": "none"}, "notes_on_the_results": {"notes": ["Aligned by the mean electrostatic potential, HSE06's valence-band top lies 1.32 eV below r²SCAN's, and its conduction-band bottom 0.42 eV above r²SCAN's, whose gap is 4.89 eV with the supercell's settings. Unless it is said below, a deep level stays put while those edges move, so its depth changes by that edge's shift.", "The formation energies and levels are from single points in our DFT code with r²SCAN, at the same k-point, on the structures that VASP relaxed: the perfect cell's and the defect's at charges of +2, +1 and 0. The elements' energies are our DFT code's too, as the chemical potentials are. The structures, the spins, the orbitals that decide which states count and the relaxation that follows a capture are VASP's. So are r²SCAN's own gap and band edges above, and the energy by which the perfect crystal traps a carrier, which therefore compares only roughly with the energies here.", "The level (+2/0) takes more than one electron at once (negative U), and there the charge +1 lies 0.47 eV higher.", "At a charge of +2, it has 4 F at 1.91 Å. At a charge of 0, it has 6 F at 2.67 to 3.11 Å and 4 K at 2.82 Å.", "At a charge of 0 the defect can capture a hole from the valence-band top, which frees 3.89 eV. The atoms then move, by 4.7 amu^½ Å in mass-weighted distance, and give 1.98 eV to phonons, so the emission peaks at 1.91 eV. Of that relaxation, 0.54 eV is the correction for the cell's size, mostly for the ions' polarisation beyond it. The motion and its forces are only those within the cell. By the forces that set off that motion, the phonons' mean energy is 30 meV, and so the Huang–Rhys factor is 67. That makes the band 0.57 eV wide at half its height in the cold, and 0.79 eV at 300 K. The two states' parabolas cross 0.46 eV up, which is the classical barrier to capture without light. Any error in HSE06's gap passes into these energies. This capture is at the level (+1/0), 3.89 eV above the valence-band top and 2.74 eV below the conduction-band bottom. That isn't among the levels above, since the state at a charge of +1 misses being stable by 0.47 eV where it comes nearest. In that state, with one unpaired electron and 49% of the atoms' spin on one Zn, it has 4 F at 2.23 Å. Stiff modes rule the phonons' mean energy, so the Huang–Rhys factor is a lower bound. The hole is taken from its band's edge, though by this method it first traps itself in this crystal, by 0.93 eV, which would lower the zero-phonon line by as much. In our tests in GaN, this method's emission peaks were 0.15 to 0.9 eV too low.", "No run was made at a negative charge, since the search stops where PBEsol shows no level of the defect's own for more electrons, so such a state isn't ruled out.", "F₂ is taken as no richer than at 1000 K and 1 bar, and all else is at 0 K. With the Fermi level less than 2.63 eV above the valence-band top its energy is below zero, so it would form until it had pushed the Fermi level back.", "Each charge's spin was chosen at a k-point that splits degenerate levels, and in PBEsol unless another came close there, so a higher one may be the true one. Only its likeliest places were calculated, so a lower one may have been missed. Only the nearest neighbours are listed, so longer bonds may be left out. HSE06 often makes so wide a gap too narrow, by a few tenths of an eV or, in the widest, by over 2 eV, so levels may lie further from one edge or both than is given, and one just inside the true gap may be missed. The edges' error also passes into the formation energies of charged states, and of those with a shallow or localised carrier."]}, "run_times": {"this_property": ["Our DFT code, r²SCAN single point (12 atoms, 64 k-points): 5 s on 4 vCPUs (Intel Xeon 6975P-C).", "Our DFT code, HSE06 single point with band energies (12 atoms, 49 k-points, bands at 2 k-points): 28 s on 16 vCPUs (AMD EPYC).", "Our DFT code, r²SCAN single point with band energies (12 atoms, 147 k-points, bands at 4 k-points): 5 s on 4 vCPUs (Intel Xeon 6975P-C).", "Our DFT code, r²SCAN DFPT Γ-point phonons, permittivity and Born charges with their ground state (12 atoms, 64 k-points, further k-points of its own for the field's response): 53 s on 4 vCPUs (Intel Xeon 6975P-C).", "pydefect, finite-size charge corrections, 9 runs: 3 to 4 s each on 4 vCPUs, summing to 28 s.", "Our DFT code, r²SCAN single point, 4 runs (1 k-point): from 36 s (108 atoms) to 2.0 min (109 atoms, spin-polarised, charged cell) on 4 vCPUs (Intel Xeon), summing to 4.2 min.", "Its runs, timed or not, include those on the perfect crystal, and any on an element, but not those behind its hull of competing phases."]}}